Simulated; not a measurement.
{"formula": "NaCd2ZnF8", "space_group": "Cmmm", "property": "electric field gradients and quadrupole couplings", "method": {"name": "r²SCAN", "program": "dft", "known_error": "In our tests on 74 crystals, none a known magnet or with a U, 83 quadrupole couplings lay typically 10% from the measured ones, but small ones can be far off, and in four salts with nearly degenerate d orbitals Fe's Mössbauer splittings were mostly 1.6 to 3 times too large."}, "notes": ["The gradients are for atoms at rest. Vzz is the tensor's principal value of largest size. A coupling is the size of eQVzz/h, for the isotope's tabulated quadrupole moment Q (Stone, IAEA, INDC(NDS)-0833, 2021). A site's number counts its element's sites in the structure's order.", "The gradients are those of the magnetic state, whose order, uneven filling of the orbitals or slight distortion can give a site a gradient or an asymmetry that the structure's symmetry forbids. Where it makes a site's atoms differ, the largest is given. An NQR line leaves out the hyperfine field of that order, which would split it.", "The remaining notes are on the crystal's structure and ground state.", "By the formula's charges, its anions' p bands have holes, which r²SCAN tends to spread too far. A real crystal would probably trap those, on single anions or between two, and so have a wider gap.", "r²SCAN can choose the wrong magnetic order, or give one to a crystal that really has none."], "caution": "Some of these results are doubtful; see the notes after them.", "structure": {"cell": {"a": 6.96, "b": 7.072, "c": 6.774}, "sites": [["Na", "2a", 0, 0, 0], ["Cd", "4l", 0, 0.5, 0.2533], ["Zn", "2d", 0, 0, 0.5], ["F", "4i", 0, 0.3082, 0], ["F", "4j", 0, 0.2925, 0.5], ["F", "8o", 0.1846, 0, 0.2916]], "relaxed_in": "r²SCAN", "starting_structure": "a calculated one from the Alexandria database"}, "values": {"sites": {"Na": {"Vzz_1e21_V_per_m2": 1.57, "asymmetry": 0.87, "Vzz_axis": "along a", "isotope": "23Na", "quadrupole_coupling_size_MHz": 3.95, "highest_NQR_line_MHz": 2.21}, "Cd": {"Vzz_1e21_V_per_m2": -6.68, "asymmetry": 0.78}, "Zn": {"Vzz_1e21_V_per_m2": -7.82, "asymmetry": 0.21, "isotope": "67Zn", "quadrupole_coupling_size_MHz": 23.1, "highest_NQR_line_MHz": 6.85}, "F1": {"Vzz_1e21_V_per_m2": -5.72, "asymmetry": 0.89}, "F2": {"Vzz_1e21_V_per_m2": -8.48, "asymmetry": 0.25}, "F3": {"Vzz_1e21_V_per_m2": 16.7, "asymmetry": 0.2}}}, "ground_state": {"method": "r²SCAN", "program": "dft", "energy_above_hull_meV_per_atom": 46, "magnetic_order": "antiferromagnetic"}, "notes_on_the_results": {"notes": ["Where the asymmetry is near 1, Vzz's sign and axis say little."]}, "run_times": {"this_property": ["r²SCAN single point with electric field gradients, 2 runs (24 atoms, spin-polarised): 24 s (250 k-points) and 56 s (600 k-points) on 16 vCPUs (AMD EPYC)."]}}